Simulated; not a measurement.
{"formula": "Ca2Ru2Si2C", "space_group": "C2/m", "property": "relaxed structure and formation energy", "method": {"name": "r²SCAN", "program": "dft", "known_error": "On alloys and other crystals with few anions or none in our tests, it missed measured formation enthalpies by 0.05 eV per atom and volumes by 1.5% on average. Its competing phases and elements may have used any of our builds. Put on one zero, their energies agreed within 0.13 meV per atom in nine of ten, but about one magnetic run in fifty ended in another state."}, "notes": ["A learned potential took the relaxation's first steps, and DFT finished it. No distortion of lower symmetry was looked for, except any that an order of spins or orbitals brings, so the crystal may be unstable against one.", "The hull is built from a list of measured and predicted phases of these elements, in the same method. Most of those were relaxed by a learned potential and then loosely by DFT, which in a few left the potential's cell as it was.", "In our tests the cohesive energies of 22 transition metals missed by 0.4 eV per atom on average, and a compound carries its elements' errors in proportion.", "The states at the Fermi level are averaged over about 0.1 eV.", "Our list of phases has no other structure of this formula, so none was compared."], "structure": {"cell": {"a": 10.929, "b": 4.084, "c": 7.118, "beta": 130.2}, "sites": [["Ca", "4i", 0.4322, 0, 0.163], ["Ru", "4i", 0.2017, 0, 0.3105], ["Si", "4i", 0.1549, 0, 0.5961], ["C", "2a", 0, 0, 0]], "relaxed_in": "r²SCAN", "before_relaxation": {"source": "a calculated one from the Alexandria database", "space_group": "C2/m", "cell": {"a": 10.95, "b": 4.104, "c": 7.149, "beta": 130.03}, "sites": [["Ca", "4i", 0.4316, 0, 0.1623], ["Ru", "4i", 0.2021, 0, 0.311], ["Si", "4i", 0.1528, 0, 0.5952], ["C", "2a", 0, 0, 0]]}}, "values": {"formation_energy_eV_per_atom": -0.623, "energy_above_hull_meV_per_atom": 24, "cohesive_energy_eV_per_atom": 5.44, "band_gap_eV": 0.0, "states_at_fermi_level_per_eV_per_atom": 0.35, "unenhanced_sommerfeld_coefficient_mJ_per_K2_per_mol_of_atoms": 0.84, "density_g_per_cm3": 4.8, "volume_Å3_per_atom": 17.33, "magnetic_order": "none", "dimensions_of_bonding": 3, "is_polar": false, "nearest_neighbours_Å": {"Ru–C": 1.86, "Ru–Si": 2.39, "Ca–C": 2.68}, "neighbours": {"Ca": "2 C at 2.68 Å (99° apart), 5 Si (1 at 3.11, 2 at 3.15 and 2 at 3.18 Å) and 6 Ru at 3.16 to 3.36 Å [1 more Si at 3.65 Å]", "Ru": "1 C at 1.86 Å, 3 Si (2 at 2.39 and 1 at 2.40 Å), 2 Ru at 2.98 Å and 6 Ca at 3.16 to 3.36 Å", "Si": "3 Ru (2 at 2.39 and 1 at 2.40 Å), 1 Si at 2.71 Å and 5 Ca (1 at 3.11, 2 at 3.15 and 2 at 3.18 Å) [1 more Ca at 3.65 Å]", "C": "2 Ru at 1.86 Å (180° apart) and 4 Ca at 2.68 Å [CRu₂Ca₄ octahedron, uneven bonds, angles 81 to 99°]"}, "shortest_distances_of_other_pairs_Å": {"Ca–Ca": 3.47}, "lowest_mixture_of_other_formulas": [{"formula": "CaRu2Si2", "space_group": "I4/mmm", "share_of_atoms": 0.476, "formation_energy_eV_per_atom": -0.786, "structure_is_by_analogy": true}, {"formula": "CaRuSi", "space_group": "P4/nmm", "share_of_atoms": 0.286, "formation_energy_eV_per_atom": -0.721, "structure_is_from": "OQMD"}, {"formula": "Ca2C3", "space_group": "C2/m", "share_of_atoms": 0.238, "formation_energy_eV_per_atom": -0.28, "structure_is_from": "our own calculations"}], "energy_above_that_mixture_meV_per_atom": 24}, "notes_on_the_results": {"notes": ["The formation energy is relative to fcc Ca, hcp Ru, diamond Si and graphite.", "No moments survive from a start with parallel spins."]}, "run_times": {"relaxation_and_ground_state": ["The learned potential PET-MAD, first guess at the structure, which DFT may not use (7 atoms): 14 s on 4 vCPUs (AMD EPYC).", "r²SCAN single point, 4 runs (7 atoms): from 8 s (80 k-points, spin-polarised) to 18 s (720 k-points) on 4 vCPUs (AMD EPYC), summing to 49 s.", "r²SCAN relaxation (7 atoms, 360 k-points, 5 steps): 11 s on 16 vCPUs (AMD EPYC).", "r²SCAN single point with band energies (7 atoms, 360 k-points, bands at 477 k-points): 10 s on 16 vCPUs (AMD EPYC).", "Together these used 9.8 vCPU-minutes."]}}